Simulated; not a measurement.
{"step": "CH3CH(CH3)OH* → CH3CH(CH2)OH* + H*", "covered_by": "CO*, 10 in the cell, or 9.9 a nm²", "face": "Rh(111)", "about": "Part of a network of reactions for the thermal atomic layer deposition of Rh on itself. The slab was cut from the crystal at rev-vdW-DF2's lattice (a = 3.811 Å), and is 6.6 Å thick, with its lowest 50% of atoms held. In rev-vdW-DF2's tests of this slab with Cl, CO and an adatom, a finer k-mesh than the energies' moved an energy of adsorption by up to 0.01 eV (0.6%), a wider cell (where the site was the same) by 0.04 eV (2.1%), and more held layers by 0.06 eV (3.0%), where the percentages are of those energies' mean size. The clean slab has no moment in rev-vdW-DF2, but r²SCAN+rVV10 has a magnetic state that is 3 meV an atom lower, which isn't used.", "method": "Plane-wave PAW DFT in our DFT code. rev-vdW-DF2 made the structures and vibrations, from starts that learned potentials proposed, and r²SCAN+rVV10, optB88-vdW and RPBE are single points on those structures. optB88-vdW is close kin to rev-vdW-DF2, so their agreement shows little. RPBE has no dispersion, so it binds large fragments too weakly, to the slab and to each other. A star marks what is adsorbed. Energies are electronic, with no zero-point energy unless they say so. PET-MAD ran with D3 dispersion. The slab is Rh64, with its lowest 32 atoms held, in a cell of 1.01 nm² by 25 Å, with a dipole correction. Its k-mesh is 2×2 shifted for structures and 3×3 shifted for energies, which are extrapolated from a Gaussian smearing of 0.2 eV. Each energy had a search for lower electronic states. rev-vdW-DF2's also tested for a magnet, and the other methods have spin only where it found one. In a bond or a structure the slab's atoms are marked (s) and the layer's (l), and z is from the slab's highest atom under the layer alone. Atoms count as bonded within 1.22 times the sum of their covalent radii plus 0.1 Å, and hollows of different stacking aren't told apart. Wavenumbers are with the slab held still, so by the reduced mass the stretch of a bond to one of its atoms is too low, by up to about half where that atom is much the lighter. The layer is held still too, so the stretch of a heavy atom's bond to one of its light atoms can be several times too low. The layer's copies are spectators, and whatever the equation names is added to them. Every structure has that same count, which stay whole on the slab but are arranged anew, and its energy is taken against the layer alone, as its own search arranged it, which needn't be the lowest way. What is added can squeeze the spectators into the rest of a small cell, which can cost more than on a wide face at this coverage. Only a metal atom that is added, bare or in a complex, may bond to spectators, and not if one of its ligands is their like. Any other bond to one counts as another species, and so as another step. Whether such a layer would form, or last at a process's temperature, isn't tested here. Each reactant and product is at its lowest found, in a cell of its own with the whole layer.", "the_layer_alone_in_rev-vdW-DF2": {"copies_by_their_bonds": {"C to 3 Rh": 6, "C to 2 Rh": 2, "C to 1 Rh": 2}}, "search": "The learned potential PET-MAD began 18 scans and 40 guesses with the bonds half made, tried tops in 112 further arrangements of the spectators, and refined the lowest. DFT tried 3 of its lowest paths, and a lower one may exist. Moves between sites, of the spectators too, are taken to be faster than the step.", "known_errors": ["Against 15 barriers of small molecules on Ru, Rh, Ir and NiAl, derived from measurements (three are those of functionals that match molecular beams, one of them RPBE), the mean absolute error was 0.41 eV (46% of the mean size) in rev-vdW-DF2, 0.50 (55%) in r²SCAN+rVV10, 0.35 (39%) in optB88-vdW and 0.16 (18%) in RPBE. On average rev-vdW-DF2 put the 7 from the gas 0.56 eV (77%) too low, the 5 splittings on the surface 0.29 eV (31%) too low and the 3 recombinations 0.28 eV (22%) too high. In rev-vdW-DF2, 29 differences between them of over 0.2 eV (0.87 on average) were 58% off, and 86% had the right sign. So rev-vdW-DF2 missed our pass mark (0.2 eV and 25%, with differences under 50% off and 85% right in sign). RPBE met it. Trends between faces are barely tested. No measured case had a halogen, a precursor or a large ligand, or was on Mo or a silicide.", "That check is of clean faces. Among spectators only two values were checked, water's binding among O on Ru and CO's barrier to burning among O on Rh (with 0.44 of a layer, against the measured 0.5), and the mean absolute error was 0.18 eV (20% of the mean size) in rev-vdW-DF2, 0.33 (37%) in r²SCAN+rVV10, 0.18 (21%) in optB88-vdW and 0.27 (30%) in RPBE. These are too few for a pass.", "A lower arrangement may exist. A fragment that is no step's reactant has seldom had such a start.", "Of 161 random states and tops on covered faces, a search twice as long from another seed found one lower by over 0.1 eV for 29 (18%), by 1.12 eV at most, and only a higher one for 25. It found one for 1 of the 2 that had none.", "In 14 random cases with no spin in the narrower cells, VASP's r²SCAN+rVV10 gave the saddles' heights over their two ends within 0.008 eV of this program's on average (1.0% of their mean size), and 0.04 eV at worst."], "outcome": "The top is a saddle that was converged on DFT's forces, with a negative curvature along its mode. DFT relaxations from its two sides gave the structures before and after it. Those could stop at 0.05 eV/Å, so either may be a shelf and no true minimum.", "top_above_the_reactants_eV": {"covered": {"rev-vdW-DF2": 0.78, "r²SCAN+rVV10": 0.75}, "clean": {"rev-vdW-DF2": 0.68, "r²SCAN+rVV10": 0.63, "optB88-vdW": 0.78, "RPBE": 0.92}}, "top_above_the_free_molecule_eV": {"covered": {"rev-vdW-DF2": 0.05, "r²SCAN+rVV10": -0.29, "optB88-vdW": 0.19, "RPBE": 2.25, "range": "2.54 eV, 365% of their mean size (0.48 eV without RPBE)", "signs": "differ"}, "clean": {"rev-vdW-DF2": -0.15, "r²SCAN+rVV10": -0.4, "optB88-vdW": -0.11, "RPBE": 0.98}}, "rise_of_the_top_from_the_clean_face_eV": {"rev-vdW-DF2": 0.2, "r²SCAN+rVV10": 0.12, "optB88-vdW": 0.3, "RPBE": 1.28, "range": "1.16 eV, 244% of their mean size (0.18 eV without RPBE)", "signs": "agree"}, "rates": {"about": "By transition-state theory, at kT/h over the highest in free energy of the top and the two sides, with no tunnelling, diffusion or count of equivalent paths. Where two fragments meet, a constant is per site, and is to be multiplied by both coverages. The adsorbate's atoms vibrate harmonically on a rigid slab, with imaginary modes and those under 50 cm⁻¹ raised to that, which understates the entropy of what is loosely bound. They leave out the layer's own vibrations and the entropy of its arrangements. The products apart have no energy here, so no rise to them is counted.", "°C": [200, 300, 400], "forward": {"rev-vdW-DF2_zero_point_change_to_the_top_eV": -0.16, "rev-vdW-DF2_prefactor_over_the_top_at_300_°C_per_s": "2.4e+12", "log10_rate_constant_per_s": {"rev-vdW-DF2": [5.8, 7.0, 7.8], "r²SCAN+rVV10": [6.1, 7.2, 8.0], "optB88-vdW": [2.6, 4.3, 5.5], "RPBE": [-1.2, 1.2, 2.9], "range": [7.3, 6.0, 5.1], "range_without_RPBE": [3.5, 2.9, 2.5]}}, "from_the_gas": {"about": "Of an ideal gas that is trapped at every collision, and then either leaves or takes this step, on 15 sites a nm². It assumes a free way to where the path begins, which may be a ready hole in the layer, so the real chance may be orders of magnitude lower.", "collisions_per_site_and_s_at_10_Pa": [10000.0, 9500.0, 8700.0], "log10_chance_per_collision_if_the_way_in_is_free": {"rev-vdW-DF2": [-5.2, -5.2, -5.1], "r²SCAN+rVV10": [-1.6, -2.2, -2.6], "optB88-vdW": [-6.7, -6.4, -6.1], "RPBE": [-28.7, -24.5, -21.6], "range": [27.1, 22.3, 19.0], "range_without_RPBE": [5.1, 4.2, 3.5]}}}, "in_rev-vdW-DF2": {"apart": {"CH3CH(CH3)OH*": "O to 1 Rh", "H*": "H to 3 Rh"}, "along_the_path": {"before": {"eV_against_the_top_on_the_structures_mesh": -0.86, "parting_C7–H8_Å": 1.11, "bonded": "O to 1 Rh"}, "top": {"eV_against_the_top_on_the_structures_mesh": 0.0, "parting_C7–H8_Å": 1.58, "bonded": "C to 1 Rh; H to 2 Rh; O to 1 Rh"}, "after": {"eV_against_the_top_on_the_structures_mesh": -0.37, "parting_C7–H8_Å": 2.4, "bonded": "C to 1 Rh; H to 3 Rh; O to 1 Rh"}}, "at_the_top": {"bonds_to_the_slab_Å": {"C7–Rh(s)": [2.27], "H8–Rh(s)": [1.69, 1.92], "O11–Rh(s)": [2.18]}, "own_bonds_Å": {"C1–C5": 1.52, "C5–C7": 1.51, "C5–O11": 1.46}, "bader_charge_e": 0.2, "bader_charges_e": {"C1": 0.02, "C5": 0.45, "C7": -0.16, "O11": -1.03}, "work_function_eV": {"the_layer_alone": 7.07, "with_it": 6.35}, "wavenumbers_cm-1": "783i 70 123 182 198 222 240 253 427 465 487 573 607 749 829 914 961 1031 1088 1127 1163 1265 1300 1357 1359 1387 1436 1437 1572 2910 2945 2992 3021 3036 3071 3385", "to_the_nearest_spectators_Å": ["H12–O(l) 1.93", "H9–O(l) 2.20", "H10–O(l) 2.21"], "structure_Å": "C1 0.00 0.00 4.19; H2 0.15 -0.96 4.70; H3 0.80 0.69 4.49; H4 -0.98 0.41 4.49; C5 0.05 -0.21 2.68; H6 1.05 -0.60 2.40; C7 -1.05 -1.12 2.19; H8 -0.34 -1.96 1.05; H9 -2.04 -0.70 2.37; H10 -1.01 -2.09 2.70; O11 -0.03 1.09 2.02; H12 -0.78 1.60 2.42; Rh(s) -1.31 -1.14 -0.06; Rh(s) 0.00 -3.50 -0.04; Rh(s) -0.02 1.11 -0.16; O(l) -2.43 2.59 2.53; O(l) -4.04 0.22 2.52; O(l) -1.53 -4.23 2.53"}}, "notes": ["In RPBE the reactant lies above the free molecule at this structure, so barriers and rates from that state mean little there."], "doubts": ["The barrier to getting through the layer from the gas has no estimate here, and may be what limits this step."], "run_times": ["a search for a fragment's layers with the learned potential PET-MAD (104 atoms): 1,546 s on 16 vCPUs (AMD EPYC).", "anneals by molecular dynamics, and relaxations with a learned potential, and not DFT (84 atoms): 80 s on one shared H100.", "relaxations with a learned potential, and not DFT (84 atoms): 2 s on one shared H100.", "rev-vdW-DF2 relaxation of a slab in our DFT code, 4 runs (84 atoms): 51 to 101 s each on 16 vCPUs (AMD EPYC).", "rev-vdW-DF2 single point on a slab in our DFT code, with a search for lower electronic states, 3 runs (84 to 96 atoms): 80 to 371 s each on 16 vCPUs (AMD EPYC, Intel Xeon).", "a search for a fragment's poses with the learned potential PET-MAD (76 atoms): 473 s on 16 vCPUs (AMD EPYC).", "a search for a step's saddles with the learned potential PET-MAD, 2 runs (76 to 96 atoms): 630 to 2,469 s each on 16 vCPUs (AMD EPYC, Intel Xeon).", "a search for a fragment's poses among spectators with the learned potential PET-MAD (96 atoms): 441 s on 16 vCPUs (AMD EPYC).", "rev-vdW-DF2 search for a saddle and its ends in our DFT code, with the learned potential PET-MAD choosing the steps (96 atoms): 1,757 s on 16 vCPUs (Intel Xeon).", "r²SCAN+rVV10 single point on a slab in our DFT code, with a search for lower electronic states, 2 runs (84 to 96 atoms): 171 to 583 s each on 16 vCPUs (AMD EPYC, Intel Xeon).", "optB88-vdW single point on a slab in our DFT code, with a search for lower electronic states, 2 runs (84 to 96 atoms): 48 to 91 s each on 16 vCPUs (AMD EPYC).", "RPBE single point on a slab in our DFT code, with a search for lower electronic states, 2 runs (84 to 96 atoms): 43 to 87 s each on 16 vCPUs (AMD EPYC).", "rev-vdW-DF2 force constants of an adsorbate by finite differences in our DFT code, 2 runs (96 atoms): 547 to 781 s each on 16 vCPUs (AMD EPYC, Intel Xeon)."]}